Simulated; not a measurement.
{"formula": "CaLa2AlN", "space_group": "P4/mmm", "property": "orbital make-up of the electronic states", "method": {"name": "r²SCAN+rVV10, with Löwdin's projections of the states", "program": "our DFT code", "known_error": "In our tests on 61 crystals, our DFT code and VASP agreed within 0.05 eV on a centre and 1 point on a share nine times in ten, but another choice of orbitals often changes a share by 10 to 60% of itself, and typically moves a centre by 0.1 eV, or by 0.3 for an early metal's d and 0.7 for a metal's p."}, "notes": ["Our DFT code projects the states on free atoms' orbitals, made orthogonal by Löwdin's method, and our own script averages over energy, so counts and shares are approximate.", "A shell's centre is the mean energy of the middle 80% of its filled states, over all its element's atoms, and its marks are the means around their 10% and 90% points. Its count includes its share of the bonds, so a formally empty shell has one too.", "What a shell has below the lowest energy that is counted, as in the 2s bands of N, O and F, is left out, so its count can be short.", "Energies are from the Fermi level, and states are counted down to −12 eV. A shell may have gaps between its marks, so its centre is a mean and needn't be a level. Weight in a distant band can pull a mark far out, and the centre too.", "Densities of states are of both spins, and are converged to about 5%, except beside narrow peaks and in dips. Those at the Fermi level are averaged over about 0.1 eV, so beside a steep edge they take in its tail.", "The rest of the states lies in shells that aren't named, such as most elements' outer s, or in no orbital, as between the atoms. Most metals' empty p shells aren't projected on, so their neighbours' counts and shares take in part of that weight.", "The empty d shell of Ca is projected on for the shares, and not for the counts.", "The d shells of Ca and La are wide enough to take in part of the neighbours' states, so their weight in the filled states and at the Fermi level can be too high.", "The f shell of La is empty in the free atom, so its count is mixed in from other states, and its weight in the filled states and at the Fermi level depends much on the projection."], "structure": {"cell": {"a": 5.089, "c": 4.884}, "sites": [["Ca", "1a", 0, 0, 0], ["La", "2e", 0, 0.5, 0.5], ["Al", "1c", 0.5, 0.5, 0], ["N", "1b", 0, 0, 0.5]], "relaxed_in": "r²SCAN+rVV10", "starting_structure": "a calculated one from the Alexandria database"}, "values": {"filled_shells": {"La 5d": {"electrons_per_atom": 1.9, "centre_eV": -1.73, "lower_mark_eV": -4.1, "upper_mark_eV": -0.3}, "La 4f": {"electrons_per_atom": 0.2, "centre_eV": -1.74, "lower_mark_eV": -3.4, "upper_mark_eV": -0.4}, "Al 3p": {"electrons_per_atom": 2.6, "centre_eV": -0.84, "lower_mark_eV": -1.7, "upper_mark_eV": -0.2}, "N 2p": {"electrons_per_atom": 4.2, "centre_eV": -2.76, "lower_mark_eV": -3.7, "upper_mark_eV": -1.6}}, "states_at_the_fermi_level_per_eV_per_atom": 0.34, "mean_states_per_eV_per_atom_in_ranges_from_the_fermi_level": {"−1.5 to 0 eV": 0.72, "−0.3 to 0 eV": 0.51, "0 to 0.3 eV": 0.29, "0 to 1.5 eV": 0.55}, "shares_at_the_fermi_level_percent": {"La 5d": 50, "Al 3p": 30, "Ca 3d": 10, "La 4f": 4, "N 2p": 1, "the rest": 5}, "states_at_the_fermi_level_per_eV_per_atom_of_its_element": {"Ca 3d": 0.17, "La 5d": 0.43, "La 4f": 0.032, "Al 3p": 0.52, "N 2p": 0.019}}, "ground_state": {"method": "r²SCAN+rVV10", "program": "our DFT code", "energy_above_hull_meV_per_atom": 0, "magnetic_order": "none"}, "notes_on_the_results": {"notes": ["Within 1.5 eV of the Fermi level the density of states, per eV and atom and averaged over about 0.1 eV, is highest (1.21) at the upper end of that range. Within 1.5 eV of the Fermi level it is lowest (0.28) at +0.20 eV."]}, "run_times": {"this_property": ["Our DFT code, r²SCAN+rVV10 single point with density of states, 2 runs (5 atoms, 7×7×7 k-mesh, 2,366-point k-mesh for the density of states): 19 to 20 s each on 4 vCPUs (AMD EPYC).", "Of these, the runs added for the analysis of the shells (methods run: r²SCAN+rVV10) used 76 vCPU-seconds.", "Of these, the runs added for the analysis of the Fermi level (methods run: r²SCAN+rVV10) used 80 vCPU-seconds.", "A calculation may also rest on runs that weren't added for it."]}}